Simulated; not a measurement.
{"formula": "Ba8Ge2P", "space_group": "C2/m", "property": "magnetic ground state among collinear orders", "method": {"name": "r²SCAN", "program": "dft", "known_error": "On metals with no moment on V to Ni or in an f shell in our tests, it told rightly whether a magnet has a net moment or is an antiferromagnet in 4 of 7, gave moments to 7 of 18 that have no magnetic order, and made weak magnets' moments several times too large. Its competing phases and elements may have used any of our builds. Put on one zero, their energies agreed within 0.13 meV per atom in nine of ten, but about one magnetic run in fifty ended in another state."}, "notes": ["The moments are spins alone, and a site's is that within a sphere whose radius is about 0.4 of its atom's shortest bond.", "A label such as Ba1 counts that element's sites, in the structure's order.", "The polarisation is averaged over about 0.1 eV."], "caution": "Some of these results are doubtful; see the notes after them.", "values": {"magnetic_order": "ferromagnetic", "kind_of_order_is_decided_in_this_method": false, "net_moment_μB_per_formula_unit": 1.93, "magnetisation_T": 0.049, "site_moments_μB": {"Ba1": 0.05, "Ba2": 0.09, "Ba3": 0.14}, "spin_polarisation_at_fermi_level_percent": 12, "list_of_orders": [{"order": "parallel spins", "energy_meV_per_magnetic_atom": 0}, {"order": "parallel spins with another filling of the orbitals", "energy_meV_per_magnetic_atom": 14.3}, {"order": "no moments", "energy_meV_per_magnetic_atom": 93}]}, "structure": {"cell": {"a": 23.049, "b": 5.385, "c": 7.708, "beta": 104.3}, "sites": [["Ba", "4i", 0.0894, 0, 0.4164], ["Ba", "4i", 0.1679, 0, 0.9816], ["Ba", "4i", 0.2744, 0, 0.6655], ["Ba", "4i", 0.4572, 0, 0.1739], ["Ge", "4i", 0.3175, 0, 0.2686], ["P", "2a", 0, 0, 0]], "relaxed_in": "r²SCAN", "starting_structure": "a calculated one from the Alexandria database"}, "ground_state": {"method": "r²SCAN", "program": "dft", "energy_above_hull_meV_per_atom": 77}, "notes_on_the_results": {"notes": ["A rougher run with slight opposed spins ended close enough in energy to parallel spins that those may not be the lowest, so the kind of order isn't decided.", "By their coarse meshes of k-points, the list's energies can be several meV off.", "DFT often gives a metal weak moments that the real one lacks, so this one's may not be real.", "This is the lowest state found from seven collinear starts. The list's distances and energies, per magnetic atom, are from rougher runs with fewer k-points, on the structure relaxed from parallel spins. With the two compared states relaxed and with the full k-points, the best other state lies 63 meV per magnetic atom higher. Most of the moment lies outside the spheres of the atoms that count as magnetic, so these energies aren't couplings between those atoms' spins. One rougher run, whose opposed spins are slight within the atomic spheres, ended 21 meV per magnetic atom above parallel spins, and isn't counted among the other states. So parallel spins may lead by less or not at all. The atoms that count as magnetic here are half of the Ba."]}}